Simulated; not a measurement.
{"formula": "MnPd3Cu3", "space_group": "P6_3/m", "property": "plasma frequency and Fermi velocity", "method": {"name": "r²SCAN", "program": "The DFT code and BoltzTraP2 26.3.1", "known_error": "In our tests on 28 metals, its plasma frequencies missed the measured ones by 13% in the median and were mostly too high, most of all in the magnets Fe and FeSn, at 1.7 and 2.6 times the measured."}, "notes": ["BoltzTraP2 interpolated the bands from 2394 irreducible k-points. The sums over the Fermi surface are at 300 K, without spin–orbit coupling. The plasma frequency is Drude's, unscreened. All electrons are taken to have one mean free path λ, which isn't calculated. Correlations that make electrons heavier are left out.", "These are the figures of the magnetic order that is given, and can change much with that order.", "The remaining notes are on the crystal's structure and ground state.", "r²SCAN can give a metal moments that are too large, or that the real one lacks, and can choose the wrong order."], "structure": {"cell": {"a": 7.017, "c": 4.437}, "sites": [["Mn", "2c", "1/3", "2/3", 0.25], ["Pd", "6h", 0.0479, 0.2531, 0.25], ["Cu", "6h", 0.4789, 0.3769, 0.25]], "relaxed_in": "r²SCAN", "starting_structure": "a calculated one from the Alexandria database"}, "values": {"plasma_frequency_eV": 4.06, "rms_fermi_velocity_1e5_m_per_s": 5.44, "resistivity_times_mean_free_path_1e-16_ohm_m2": 17.7, "lowest_plasma_frequency_eV": 4.03, "highest_plasma_frequency_eV": 4.12, "resistivity_times_mean_free_path_along_best_axis_1e-16_ohm_m2": 17.4, "resistivity_times_mean_free_path_along_worst_axis_1e-16_ohm_m2": 18.2, "spin_polarisation_of_current_percent": 27}, "ground_state": {"method": "r²SCAN", "program": "dft", "energy_above_hull_meV_per_atom": 88, "magnetic_order": "ferromagnetic"}, "notes_on_the_results": {"notes": ["The plasma frequency is 4.03 eV in the ab plane and 4.12 along c, with a root mean square of 4.06.", "The resistivity times λ is 17.4 × 10⁻¹⁶ Ω m² in the ab plane and 18.2 along c, with a harmonic mean of 17.7.", "The mean plasma frequency is 3.24 eV for the majority spin and 2.45 eV for the minority spin, which add in squares. In these sums the two spins have 0.13 and 0.16 states per eV and atom, with root-mean-square velocities of 6.57 and 4.37 × 10⁵ m/s. With one relaxation time, the current's spin polarisation is 27%, in favour of the majority spin."]}, "run_times": {"this_property": ["r²SCAN single point with band energies, 25 runs (14 atoms, 528 k-points, spin-polarised): from 28 s (bands at 54 k-points) to 97 s (bands at 266 k-points) on 16 vCPUs, summing to 27 min.", "BoltzTraP2, band interpolation and Boltzmann transport, 5 runs (14 atoms, 14 bands): from 7 s (54 irreducible k-points) to 39 s (2,394 irreducible k-points) on 4 vCPUs (AMD EPYC), summing to 80 s.", "Together these used 7.2 vCPU-hours."]}}